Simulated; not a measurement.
{"formula": "La2SiP", "space_group": "Cmcm", "property": "electric field gradients and quadrupole couplings", "method": {"name": "r²SCAN+rVV10", "program": "dft", "known_error": "In our tests on 74 crystals, 83 quadrupole couplings of various elements lay typically 10% from the measured ones, and within 25% four times in five, though small ones can be far off."}, "notes": ["The gradients are for atoms at rest. Vzz is the tensor's principal value of largest size. A coupling is the size of eQVzz/h, for the isotope's tabulated quadrupole moment Q (Stone, IAEA, INDC(NDS)-0833, 2021). A site's number counts its element's sites in the structure's order."], "caution": "Some of these results are doubtful; see the notes after them.", "structure": {"cell": {"a": 4.413, "b": 24.031, "c": 4.088}, "sites": [["La", "4c", 0, 0.0677, 0.25], ["La", "4c", 0, 0.3107, 0.25], ["Si", "4c", 0, 0.4686, 0.25], ["P", "4c", 0, 0.188, 0.25]], "relaxed_in": "r²SCAN+rVV10", "starting_structure": "a calculated one from the Alexandria database"}, "values": {"sites": {"La1": {"Vzz_1e21_V_per_m2": -7.17, "asymmetry": 0.32, "Vzz_axis": "along b (towards a neighbouring P)", "isotope": "139La", "quadrupole_coupling_size_MHz": 35.7, "highest_NQR_line_MHz": 7.57}, "La2": {"Vzz_1e21_V_per_m2": 10.4, "asymmetry": 0.23, "Vzz_axis": "along b (towards a neighbouring P)", "isotope": "139La", "quadrupole_coupling_size_MHz": 51.9, "highest_NQR_line_MHz": 11.1}, "Si": {"Vzz_1e21_V_per_m2": -4.13, "asymmetry": 0.47}, "P": {"Vzz_1e21_V_per_m2": -0.58, "asymmetry": 0.28}}}, "ground_state": {"method": "r²SCAN+rVV10", "program": "dft", "energy_above_hull_meV_per_atom": 14, "magnetic_order": "none"}, "notes_on_the_results": {"notes": ["At Si and P, a coarser mesh of k-points may change the gradient by up to a quarter, or by 0.04 × 10²¹ V/m² where it is small."]}, "run_times": {"this_property": ["r²SCAN+rVV10 single point with electric field gradients, 2 runs (8 atoms): 13 s (880 k-points) and 20 s (1,980 k-points) on 16 vCPUs (AMD EPYC)."]}}